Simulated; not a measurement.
{"formula": "C14H12BF2NO2", "space_group": "Cc", "property": "band gap", "method": {"name": "HSE06, without phonons or spin–orbit coupling, but for the values that name the coupling", "program": "dft", "known_error": ""}, "notes": ["Coordinates of k are in the reciprocal axes of the conventional cell."], "values": {"band_gap_eV": 2.93, "gap_type": "direct", "valence_top_at": "zone-boundary point k = (0.5, 0.5, 0)", "conduction_bottom_at": "zone-boundary point k = (0.5, 0.5, 0)", "least_direct_gap_eV": 2.93, "band_gap_with_spin_orbit_eV": 2.93}, "structure": {"cell": {"a": 18.853, "b": 6.193, "c": 12.678, "beta": 125.51}, "sites": [["C", "4a", 0, 0.033, 0], ["C", "4a", 0.0369, 0.1873, 0.3783], ["C", "4a", 0.0472, -0.0061, 0.4453], ["C", "4a", 0.0799, 0.2123, 0.3192], ["C", "4a", 0.1027, 0.169, 0.955], ["C", "4a", 0.135, 0.0501, 0.3313], ["C", "4a", 0.1471, 0.1403, 0.8997], ["C", "4a", 0.225, 0.3273, 0.6991], ["C", "4a", 0.318, 0.3691, 0.5908], ["C", "4a", 0.3154, 0.4663, 0.1639], ["C", "4a", 0.3583, 0.271, 0.1817], ["C", "4a", 0.3637, 0.401, 0.5371], ["C", "4a", 0.4038, 0.2403, 0.1287], ["C", "4a", 0.4075, 0.4055, 0.0568], ["H", "4a", -0.0001, 0.1895, 0.0385], ["H", "4a", 0.0712, 0.3606, 0.2676], ["H", "4a", 0.1101, 0.3158, 1.0071], ["H", "4a", 0.1705, 0.0736, 0.2887], ["H", "4a", 0.1776, 0.298, 0.5956], ["H", "4a", 0.1917, 0.2633, 0.9106], ["H", "4a", 0.1906, 0.355, 0.7429], ["H", "4a", 0.2689, 0.1894, 0.7444], ["H", "4a", 0.2846, 0.2173, 0.5743], ["H", "4a", 0.356, 0.1458, 0.2392], ["H", "4a", 0.3636, 0.2756, 0.4775], ["H", "4a", 0.4381, 0.0898, 0.1457], ["B", "4a", 0.4659, 0.1413, 0.9651], ["O", "4a", 0.2726, 0.4793, 0.22], ["O", "4a", 0.4859, 0.1557, 0.8707], ["N", "4a", 0.457, 0.3739, 0.0062], ["F", "4a", 0.0335, 0.4648, 0.5773], ["F", "4a", 0.3888, 0.0284, 0.9114]], "relaxed_in": "r²SCAN+rVV10", "starting_structure": "a measured one from the Crystallography Open Database"}, "ground_state": {"method": "r²SCAN+rVV10", "program": "dft", "energy_above_hull_meV_per_atom": 203, "band_gap_eV": 2.24, "magnetic_order": "none"}, "notes_on_the_results": {"notes": ["The conduction bands are as low at a point near k = (1, 0.33, 0), to within 0.01 eV.", "Spin–orbit coupling doesn't change the gap in r²SCAN on this structure, and so is taken not to change HSE06's.", "The remaining notes are on the crystal's structure and ground state.", "Its volume ends 7% smaller than in the measured structure from which it began. The calculation leaves out thermal and zero-point expansion."]}, "run_times": {"this_property": ["HSE06 single point with band energies (64 atoms, 24 k-points, bands at 4 k-points): 46 s on 32 vCPUs (AMD EPYC).", "r²SCAN single point, 2 runs (64 atoms): 10 s (24 k-points) and 19 s (72 k-points) on 16 vCPUs (AMD EPYC).", "r²SCAN single point with band energies, 2 runs (64 atoms, 24 k-points): 21 s (bands at 46 k-points) and 39 s (bands at 62 k-points) on 16 vCPUs (AMD EPYC).", "r²SCAN+SOC single point with band energies (64 atoms, 24 k-points, with a search for the band edges over many further k-points): 1.8 min on 16 vCPUs (AMD EPYC).", "Together these used 77 vCPU-minutes.", "Of these, the runs added for a study of the band edges with spin–orbit coupling (methods run: r²SCAN, r²SCAN+SOC) used 53 vCPU-minutes.", "A calculation may also rest on runs that weren't added for it."]}}